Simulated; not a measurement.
{"formula": "PbSn2GeBr8", "space_group": "P2/m", "property": "electric field gradients and quadrupole couplings", "method": {"name": "r²SCAN+rVV10", "program": "dft", "known_error": "In our tests on 74 crystals, 83 quadrupole couplings of various elements lay typically 10% from the measured ones, and within 25% four times in five, though small ones can be far off."}, "notes": ["The gradients are for atoms at rest. Vzz is the tensor's principal value of largest size. A coupling is the size of eQVzz/h, for the isotope's tabulated quadrupole moment Q (Stone, IAEA, INDC(NDS)-0833, 2021). A site's number counts its element's sites in the structure's order.", "Spin–orbit coupling is left out, which can move the gradients at and beside Pb and Sn. In our tests it moved some heavy elements' by next to nothing, and Bi's in Bi₂Se₃ by over half.", "We haven't compared a gradient at Pb with measurement, so the known error doesn't cover it.", "The remaining notes are on the crystal's structure and ground state.", "Without spin–orbit coupling, the gap in r²SCAN+rVV10 of a compound of Pb, Bi or Po can be far wider than the real one, as it is in PbTe and Bi₂Te₃.", "With spin–orbit coupling a gap in r²SCAN+rVV10 is usually too narrow, so it needn't be nearer the real one than the gap without."], "caution": "Some of these results are doubtful; see the notes after them.", "values": {"sites": {"Pb": {"Vzz_1e21_V_per_m2": -6.5, "asymmetry": 0.5}, "Sn": {"Vzz_1e21_V_per_m2": -1.45, "asymmetry": 0.34}, "Ge": {"Vzz_1e21_V_per_m2": -0.75, "asymmetry": 0.68, "isotope": "73Ge", "quadrupole_coupling_size_MHz": 3.53, "highest_NQR_line_MHz": 0.567}, "Br1": {"Vzz_1e21_V_per_m2": -18.0, "asymmetry": 0.42, "Vzz_axis": "at 82° to its shortest bond (to Sn)", "isotope": "79Br", "quadrupole_coupling_size_MHz": 134, "highest_NQR_line_MHz": 69.1}, "Br2": {"Vzz_1e21_V_per_m2": -22.0, "asymmetry": 0.98, "isotope": "79Br", "quadrupole_coupling_size_MHz": 164, "highest_NQR_line_MHz": 94.2}, "Br3": {"Vzz_1e21_V_per_m2": -20.7, "asymmetry": 0.71, "Vzz_axis": "at 83° to its shortest bond (to Ge)", "isotope": "79Br", "quadrupole_coupling_size_MHz": 154, "highest_NQR_line_MHz": 83.4}}}, "structure": {"cell": {"a": 6.677, "b": 8.572, "c": 7.014, "beta": 90.16}, "sites": [["Pb", "1a", 0, 0, 0], ["Sn", "2l", 0.5, 0.2589, 0.5], ["Ge", "1b", 0, 0.5, 0], ["Br", "2m", 0.2503, 0, 0.6435], ["Br", "2n", 0.2328, 0.5, 0.6677], ["Br", "4o", 0.2501, 0.2672, 0.1499]], "relaxed_in": "r²SCAN+rVV10", "starting_structure": "a calculated one from the Alexandria database"}, "ground_state": {"method": "r²SCAN+rVV10", "program": "dft", "energy_above_hull_meV_per_atom": 54, "magnetic_order": "none"}, "notes_on_the_results": {"notes": ["By Löwdin's projections, Br1's p orbital along the axis of Vzz holds 1.92 electrons, and the two across it 1.72 each on average; Br2's p orbital along the axis of Vzz holds 1.93 electrons, and the two across it 1.70 each on average; Br3's p orbital along the axis of Vzz holds 1.93 electrons, and the two across it 1.71 each on average. These counts move charge from anions to cations, so they compare only between sites with like neighbours, and to about 0.03 electron. In our tests such counts followed large changes of a gradient, but not always those of about 10%.", "Where the asymmetry is near 1, Vzz's sign and axis say little."]}, "run_times": {"this_property": ["r²SCAN+rVV10 single point with electric field gradients (12 atoms, 96 k-points): 8 s on 16 vCPUs (Intel Xeon).", "r²SCAN+rVV10 single point (12 atoms, 96 k-points): 15 s on 16 vCPUs (Intel Xeon).", "Together these used 6.1 vCPU-minutes."]}}